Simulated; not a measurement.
{"material": "amorphous SiO₂/largely crystalline HfO₂ with an oxide layer of 75% Tb and 25% Mg", "family": "dipole layers between amorphous silica and largely crystalline hafnia", "design": {"dopant": "Tb", "codopant": "Mg", "share": 25}, "added_cations_1e14_per_cm2": {"Mg": 1.81, "Tb": 5.44}, "method": "Learned potentials made this structure. NEP89 quenched the two films, and PET-MAD relaxed them, and then, with every mass set to 25 u, melted the middle of the stack at 5000 K, held it at 3200 K for 4.5 ps, cooled it to 1400 K in 9 ps and then to 100 K, and relaxed it. r²SCAN in our DFT code at 500 eV (PAW, Γ point, dipole correction) then relaxed it for up to 12 steps, towards 0.12 eV/Å. Atoms tagged 0 stayed where the potentials put them, and those tagged 2 moved as one body. The undoped stacks' and crystalline oxides' values were calculated beforehand in our DFT code, with the same PAW files. A threshold shift is the vacuum step of a blank, which is the same stack with a layer of HfO₂, less this stack's. The learned potential is poor for open 4f shells, so it melted Y in place of Tb, and only the DFT relaxation tells the two apart. There Tb is trivalent, with its 4f electrons held in the core, so their levels are left out of the gap.", "check_against_measurements": "This method missed its check: for six elements, differences between mean shifts were 0.32 V off, where 0.25 was allowed and predicting no change gives 0.44. That supports a large change's direction, and not its size. The other quantities are unchecked. No measured shift was compared for Tb.", "limits": "There is no silicon channel, gate metal or fixed charge, and the layer was put at the interface by hand. The potentials have no explicit long-range electrostatics. PET-MAD's energies favour large dipoles more than r²SCAN's do, so it probably exaggerates differences between layers. The slab's free faces can set its gap. The melt's height is fixed by an assumed volume for each oxide, which the added thickness mostly repeats.", "note": "This is one small glass. Its step scatters from glass to glass by 0.6 to 1.2 V, depending on the layer, so only the mean of many is a prediction. A state's shares are as our DFT code divides it among the atoms, and another division would give other shares.", "caution": "Some of these results are doubtful; see the notes after them.", "zero_of_the_shifts": "The blank only adds HfO₂ to HfO₂, which should shift nothing, yet its vacuum step lies 0.26 ± 0.05 V from that of the stack with no layer, for an unknown cause. So the zero of these shifts is unsure by about that much, and those from the blank were mostly more negative than the measured ones.", "threshold_shift_of_all_cells_V": {"mean": -0.389, "standard_error": 0.071, "cells": 128, "mean_from_the_stack_with_no_layer": -0.124}, "r2SCAN": {"vacuum_step_hafnia_less_silica_eV": -0.928, "slab_gap_eV": 4.219, "highest_filled_state_shares": {"Si": 0.0, "O": 0.96, "Hf": 0.03, "Mg": 0.0, "Tb": 0.0}, "lowest_empty_state_shares": {"Si": 0.0, "O": 0.41, "Hf": 0.59, "Mg": 0.0, "Tb": 0.0}, "threshold_shift_V": -0.912, "largest_force_left_eV_per_angstrom": 0.05, "dopants": {"Mg": {"effective_coordination_number": 4.7, "oxygen_bond_angstrom": 2.047, "share_of_its_oxygens_on_Si": 0.44, "share_of_its_oxygens_on_Hf": 0.67}, "Tb": {"effective_coordination_number": 5.56, "oxygen_bond_angstrom": 2.295, "share_of_its_oxygens_on_Si": 0.48, "share_of_its_oxygens_on_Hf": 0.66}}, "Si_O_Si_bridges": 40, "oxygens_on_one_Si": 16, "O_O_bonds": 0}, "structure_from_the_learned_potentials": {"cell_angstrom": [10.5, 10.5, 29.0], "elements": "Si O O O O Si Si O O O Si O Si O O Si Si O Si Si O O O O O O O Si O O Si O O O O O O O Si O Si Si O O Si O Si O O O O Si O O O O Si O O O Si O O Si O O Si O O Si Si Si O O O O Hf O O Hf Hf O O O O O Hf O O O O O Hf O O O Hf O O O O O O Hf O O Hf Hf Hf O O O O O Hf O O Hf Hf Hf O O Hf O O Hf O O O O Hf Hf O O Hf O Hf O Hf Hf O Hf Hf O Mg O O Mg O Tb Tb O O O O Tb O O Tb O Tb Tb O", "tags": "1111101001001000110101010100110100111100100110101001001000011110010110111121112112111211121211222122111121221212211111122222212121221122221222221111111111111111111", "positions_angstrom": [[9.234, 3.216, 12.236], [6.789, 3.612, 10.376], [1.561, 1.617, 12.003], [4.238, 7.514, 12.392], [9.686, 5.956, 10.945], [1.683, 9.349, 5.971], [9.197, 6.787, 9.64], [3.358, 4.165, 8.567], [4.925, 0.256, 5.729], [1.848, 4.175, 14.629], [9.61, 0.079, 6.156], [5.833, 0.377, 8.196], [2.353, 5.528, 13.911], [0.012, 7.313, 8.848], [5.95, 8.423, 5.399], [5.747, 9.278, 8.465], [7.626, 2.278, 9.977], [3.252, 5.113, 12.595], [7.364, 8.308, 6.244], [6.53, 4.034, 11.947], [2.105, 6.207, 7.815], [10.198, 8.571, 11.966], [8.967, 1.576, 5.978], [0.192, 3.953, 12.128], [4.511, 8.769, 7.52], [5.814, 9.191, 10.085], [7.072, 8.589, 7.827], [4.584, 9.181, 5.926], [6.587, 1.161, 10.49], [5.7, 5.386, 11.851], [1.116, 0.447, 8.276], [7.26, 1.222, 14.725], [8.209, 4.13, 6.668], [3.106, 8.949, 5.248], [2.87, 6.654, 14.922], [1.012, 6.192, 12.952], [8.972, 2.304, 10.923], [3.302, 10.277, 11.691], [8.014, 2.541, 6.9], [8.266, 6.064, 8.568], [2.491, 0.86, 10.882], [0.682, 6.831, 7.443], [0.907, 7.991, 6.365], [8.969, 6.389, 17.813], [6.482, 10.22, 11.188], [1.533, 2.036, 8.261], [9.027, 7.878, 17.032], [8.243, 2.182, 8.472], [1.499, 5.219, 10.238], [2.145, 10.183, 7.283], [6.48, 2.259, 6.492], [6.092, 2.405, 14.514], [10.131, 0.107, 7.713], [10.202, 5.732, 6.787], [5.923, 2.869, 12.927], [7.892, 6.78, 6.074], [8.597, 5.654, 7.018], [3.987, 2.076, 7.301], [8.492, 9.428, 5.836], [8.211, 7.845, 10.311], [0.581, 5.416, 11.538], [3.799, 6.191, 10.102], [8.056, 4.264, 12.536], [5.31, 1.259, 6.933], [0.48, 10.253, 5.277], [3.385, 1.884, 9.954], [3.064, 2.584, 8.499], [1.365, 0.099, 9.86], [8.129, 10.039, 11.511], [2.675, 5.5, 9.134], [4.246, 6.104, 11.701], [8.618, 8.5, 11.712], [9.672, 3.413, 16.564], [3.075, 9.347, 15.86], [1.969, 9.278, 21.938], [0.019, 8.071, 16.363], [7.259, 9.545, 14.353], [1.278, 9.352, 13.972], [8.967, 9.278, 21.937], [5.419, 9.212, 19.527], [1.898, 7.842, 19.81], [3.719, 8.952, 23.751], [8.042, 8.137, 15.763], [2.884, 4.112, 17.333], [9.274, 10.162, 14.449], [1.964, 1.305, 21.737], [2.169, 4.436, 19.152], [0.001, 7.863, 20.142], [3.893, 0.125, 20.088], [5.468, 4.026, 21.937], [5.3, 1.497, 17.907], [8.969, 4.03, 21.94], [5.539, 5.962, 19.531], [3.265, 2.608, 19.695], [3.717, 1.259, 23.691], [0.217, 6.511, 23.701], [3.719, 10.391, 22.22], [8.01, 7.968, 13.117], [7.218, 6.51, 23.696], [1.969, 4.029, 21.935], [5.135, 6.028, 17.571], [7.042, 0.039, 20.021], [0.774, 1.582, 15.166], [5.18, 2.122, 19.76], [0.22, 3.7, 23.75], [7.487, 5.368, 20.085], [5.468, 7.805, 23.327], [0.217, 10.393, 22.221], [9.55, 3.834, 18.531], [7.216, 3.7, 23.752], [3.732, 5.182, 20.187], [0.217, 8.953, 23.75], [8.966, 1.306, 21.74], [5.709, 3.864, 19.049], [4.41, 0.248, 16.498], [8.461, 2.35, 19.057], [2.54, 1.111, 17.27], [8.915, 0.401, 19.108], [8.709, 7.092, 19.716], [8.967, 7.806, 23.327], [8.969, 6.557, 21.743], [3.719, 6.51, 23.699], [5.467, 2.554, 23.326], [5.465, 1.305, 21.74], [0.217, 1.26, 23.693], [2.04, 0.94, 19.272], [7.216, 8.951, 23.751], [5.46, 9.625, 15.112], [5.466, 6.553, 21.743], [6.762, 7.732, 19.666], [8.968, 2.554, 23.326], [1.967, 7.807, 23.33], [0.175, 4.934, 19.906], [4.071, 7.746, 19.723], [0.218, 5.145, 22.228], [5.469, 9.276, 21.935], [3.719, 5.143, 22.225], [7.218, 1.258, 23.697], [9.233, 1.741, 15.519], [7.218, 5.142, 22.225], [1.966, 6.557, 21.746], [1.968, 2.554, 23.323], [7.219, 10.392, 22.223], [3.718, 3.7, 23.75], [1.216, 2.764, 13.523], [4.68, 1.87, 15.175], [8.755, 8.857, 18.34], [1.589, 2.914, 16.475], [9.53, 0.599, 17.149], [3.523, 7.404, 16.982], [10.196, 7.843, 14.162], [1.941, 9.42, 18.576], [0.84, 2.801, 18.595], [9.588, 2.216, 13.438], [6.563, 3.631, 15.432], [1.081, 10.069, 16.234], [5.93, 9.979, 12.672], [5.038, 9.197, 17.646], [5.042, 3.815, 16.972], [0.19, 0.316, 20.018], [0.07, 0.124, 12.67], [3.714, 9.18, 13.497], [2.042, 6.449, 18.425]]}, "structure_after_r2SCAN": {"cell_angstrom": [10.5, 10.5, 29.0], "elements": "Si O O O O Si Si O O O Si O Si O O Si Si O Si Si O O O O O O O Si O O Si O O O O O O O Si O Si Si O O Si O Si O O O O Si O O O O Si O O O Si O O Si O O Si O O Si Si Si O O O O Hf O O Hf Hf O O O O O Hf O O O O O Hf O O O Hf O O O O O O Hf O O Hf Hf Hf O O O O O Hf O O Hf Hf Hf O O Hf O O Hf O O O O Hf Hf O O Hf O Hf O Hf Hf O Hf Hf O Mg O O Mg O Tb Tb O O O O Tb O O Tb O Tb Tb O", "tags": "1111101001001000110101010100110100111100100110101001001000011110010110111121112112111211121211222122111121221212211111122222212121221122221222221111111111111111111", "positions_angstrom": [[9.228, 3.27, 12.175], [6.81, 3.678, 10.287], [1.6, 1.64, 11.967], [4.282, 7.564, 12.319], [9.665, 5.976, 10.924], [1.683, 9.349, 5.971], [9.185, 6.808, 9.624], [3.358, 4.165, 8.567], [4.925, 0.256, 5.729], [1.843, 4.249, 14.533], [9.61, 0.079, 6.156], [5.833, 0.377, 8.196], [2.362, 5.596, 13.825], [0.012, 7.313, 8.848], [5.95, 8.423, 5.399], [5.747, 9.278, 8.465], [7.612, 2.313, 9.953], [3.296, 5.159, 12.544], [7.364, 8.308, 6.244], [6.546, 4.101, 11.851], [2.105, 6.207, 7.815], [10.182, 8.611, 11.827], [8.967, 1.576, 5.978], [0.197, 3.977, 12.074], [4.511, 8.769, 7.52], [5.807, 9.208, 10.075], [7.072, 8.589, 7.827], [4.584, 9.181, 5.926], [6.545, 1.228, 10.462], [5.734, 5.458, 11.77], [1.116, 0.447, 8.276], [7.25, 1.265, 14.601], [8.209, 4.13, 6.668], [3.106, 8.949, 5.248], [2.846, 6.76, 14.8], [1.034, 6.239, 12.859], [8.965, 2.332, 10.884], [3.367, 10.288, 11.594], [8.014, 2.541, 6.9], [8.266, 6.064, 8.568], [2.514, 0.871, 10.853], [0.682, 6.831, 7.443], [0.907, 7.991, 6.365], [8.975, 6.448, 17.638], [6.469, 10.274, 11.135], [1.533, 2.036, 8.261], [9.024, 7.939, 16.882], [8.243, 2.182, 8.472], [1.487, 5.208, 10.203], [2.145, 10.183, 7.283], [6.48, 2.259, 6.492], [6.104, 2.452, 14.37], [10.131, 0.107, 7.713], [10.202, 5.732, 6.787], [5.931, 2.916, 12.791], [7.892, 6.78, 6.074], [8.597, 5.654, 7.018], [3.987, 2.076, 7.301], [8.492, 9.428, 5.836], [8.177, 7.87, 10.24], [0.568, 5.441, 11.485], [3.795, 6.225, 10.064], [8.061, 4.329, 12.456], [5.31, 1.259, 6.933], [0.48, 10.253, 5.277], [3.407, 1.892, 9.935], [3.064, 2.584, 8.499], [1.354, 0.109, 9.86], [8.129, 10.097, 11.402], [2.675, 5.5, 9.134], [4.274, 6.156, 11.647], [8.598, 8.551, 11.615], [9.644, 3.521, 16.446], [3.056, 9.457, 15.707], [1.965, 9.339, 21.724], [0.012, 8.138, 16.226], [7.257, 9.595, 14.265], [1.253, 9.44, 13.826], [8.964, 9.339, 21.723], [5.42, 9.268, 19.35], [1.873, 7.92, 19.644], [3.716, 9.013, 23.537], [8.018, 8.183, 15.641], [2.858, 4.192, 17.182], [9.274, 10.212, 14.342], [1.961, 1.366, 21.523], [2.152, 4.517, 18.987], [-0.009, 7.974, 19.98], [3.897, 0.188, 19.888], [5.464, 4.087, 21.723], [5.311, 1.613, 17.704], [8.965, 4.091, 21.726], [5.542, 6.025, 19.315], [3.283, 2.678, 19.508], [3.714, 1.32, 23.477], [0.214, 6.572, 23.488], [3.716, 10.452, 22.006], [8.006, 8.028, 13.018], [7.215, 6.571, 23.482], [1.966, 4.091, 21.721], [5.135, 6.114, 17.368], [7.023, 0.116, 19.819], [0.727, 1.684, 15.075], [5.2, 2.208, 19.558], [0.217, 3.761, 23.536], [7.519, 5.412, 19.858], [5.464, 7.867, 23.113], [0.214, 10.454, 22.007], [9.495, 3.935, 18.41], [7.213, 3.761, 23.538], [3.74, 5.253, 19.98], [0.214, 9.015, 23.536], [8.962, 1.367, 21.526], [5.707, 3.955, 18.846], [4.388, 0.356, 16.346], [8.417, 2.427, 18.889], [2.526, 1.217, 17.112], [8.907, 0.484, 18.947], [8.718, 7.163, 19.536], [8.964, 7.867, 23.114], [8.966, 6.618, 21.529], [3.716, 6.571, 23.485], [5.464, 2.615, 23.112], [5.462, 1.366, 21.526], [0.214, 1.321, 23.479], [2.045, 1.02, 19.094], [7.213, 9.012, 23.537], [5.458, 9.714, 15.013], [5.462, 6.614, 21.529], [6.764, 7.791, 19.484], [8.965, 2.616, 23.112], [1.964, 7.868, 23.117], [0.147, 5.04, 19.755], [4.068, 7.795, 19.465], [0.215, 5.206, 22.014], [5.466, 9.337, 21.721], [3.716, 5.205, 22.012], [7.215, 1.32, 23.484], [9.185, 1.853, 15.423], [7.215, 5.203, 22.011], [1.963, 6.618, 21.532], [1.965, 2.616, 23.109], [7.216, 10.454, 22.01], [3.714, 3.762, 23.537], [1.24, 2.796, 13.462], [4.671, 1.957, 14.997], [8.753, 8.92, 18.184], [1.521, 3.019, 16.37], [9.495, 0.68, 17.011], [3.506, 7.543, 16.885], [10.197, 7.901, 14.035], [1.954, 9.482, 18.385], [0.81, 2.897, 18.457], [9.552, 2.264, 13.366], [6.621, 3.669, 15.273], [1.04, 10.161, 16.077], [5.942, 10.031, 12.615], [5.026, 9.306, 17.484], [5.025, 3.918, 16.77], [0.193, 0.389, 19.822], [-0.007, 0.194, 12.514], [3.696, 9.22, 13.436], [1.994, 6.52, 18.276]]}, "notes_on_the_results": {"known_limit": "Where our DFT code holds a lanthanide's 4f shell in the core, it uses pslibrary's PAW files with an added f projector. That projector was set by agreement with VASP, so a repeat in VASP isn't wholly independent. "}, "run_times": ["melt and quench of 2 cells with the learned potential PET-MAD, 64 runs (163 atoms): 2,876 to 5,284 s each on 4 vCPUs (AMD EPYC, Intel Xeon).", "r²SCAN relaxation in our DFT code, 128 runs (163 atoms): 132 to 1,214 s each on 16 vCPUs (AMD EPYC, Intel Xeon).", "HSE06 single point in our DFT code, 4 runs (163 atoms): 536 to 1,090 s each on 16 vCPUs (AMD EPYC, Intel Xeon)."]}